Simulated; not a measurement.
{"formula": "IrO(PO4)", "space_group": "C2/c", "property": "electric field gradients and quadrupole couplings", "method": {"name": "r²SCAN", "program": "dft", "known_error": "These runs use the DFT code's usual PAW data, as the ground state did."}, "notes": ["The gradients are for atoms at rest. Vzz is the tensor's principal value of largest size. A coupling is the size of eQVzz/h, for the isotope's tabulated quadrupole moment Q (Stone, IAEA, INDC(NDS)-0833, 2021). A site's number counts its element's sites in the structure's order.", "Spin–orbit coupling is left out, which can move the gradients at and beside Ir. In our tests it moved some heavy elements' by next to nothing, and Bi's in Bi₂Se₃ by over half.", "The gradients are those of the magnetic state, whose order, uneven filling of the orbitals or slight distortion can give a site a gradient or an asymmetry that the structure's symmetry forbids. Where it makes a site's atoms differ, the largest is given. An NQR line leaves out the hyperfine field of that order, which would split it.", "The gradient at Ir depends on how its open d shell is filled, which spin–orbit coupling, left out here, can change. In our tests on four salts of Fe with nearly degenerate d orbitals, the splittings were mostly 1.6 to 3 times too large.", "The remaining notes are on the crystal's structure and ground state.", "Without a U, r²SCAN can turn an insulating oxide or halide with moments into a metal.", "The magnetic orders were compared without spin–orbit coupling, which is strong on Ir, and can change which is lowest.", "r²SCAN can give a metal moments that are too large, or that the real one lacks, and can choose the wrong order."], "caution": "Some of these results are doubtful; see the notes after them.", "values": {"sites": {"Ir": {"Vzz_1e21_V_per_m2": 16.7, "asymmetry": 0.66, "Vzz_axis": "at 79° to its shortest bond (to O)", "isotope": "191Ir", "quadrupole_coupling_size_MHz": 330, "highest_NQR_line_MHz": 177}, "P": {"Vzz_1e21_V_per_m2": 0.66, "asymmetry": 0.1}, "O1": {"Vzz_1e21_V_per_m2": -5.94, "asymmetry": 0.97, "isotope": "17O", "quadrupole_coupling_size_MHz": 3.68, "highest_NQR_line_MHz": 0.977}, "O2": {"Vzz_1e21_V_per_m2": 11.5, "asymmetry": 0.49, "isotope": "17O", "quadrupole_coupling_size_MHz": 7.13, "highest_NQR_line_MHz": 2.05}, "O3": {"Vzz_1e21_V_per_m2": 12.6, "asymmetry": 0.23, "isotope": "17O", "quadrupole_coupling_size_MHz": 7.8, "highest_NQR_line_MHz": 2.32}}}, "structure": {"cell": {"a": 6.583, "b": 8.065, "c": 7.004, "beta": 115.72}, "sites": [["Ir", "4a", 0, 0, 0], ["P", "4e", 0, 0.3251, 0.25], ["O", "4e", 0, 0.9208, 0.25], ["O", "8f", 0.1084, 0.2187, 0.1364], ["O", "8f", 0.1818, 0.437, 0.4115]], "relaxed_in": "r²SCAN", "starting_structure": "a calculated one from the Alexandria database"}, "ground_state": {"method": "r²SCAN", "program": "dft", "energy_above_hull_meV_per_atom": 7, "magnetic_order": "ferromagnetic"}, "notes_on_the_results": {"notes": ["By Löwdin's projections in the DFT code, Ir's d orbitals hold 6.73 electrons, and dxy + dx²−y² − (dxz + dyz)/2 − dz² is +0.02, with z along the axis of Vzz. These counts move charge from anions to cations, so they compare only between sites with like neighbours, and to about 0.03 electron. A positive imbalance makes Vzz more positive, but uneven p orbitals, which aren't counted, often outweigh it.", "The gradient at Ir is less sure than the known error says.", "At P, O1, O2 and O3, a coarser mesh of k-points may change the gradient by up to a quarter, or by 0.04 × 10²¹ V/m² where it is small.", "Where the asymmetry is near 1, Vzz's sign and axis say little.", "The remaining notes are on the crystal's structure and ground state.", "By the formula's charges, its Ir has four 5d electrons, and in an octahedron spin–orbit coupling usually leaves such an ion with no moment (J = 0). So the real crystal may well have no moments on Ir, and no order of them. In our tests K₂OsBr₆ and Ba₂YIrO₆ kept their moments even with the coupling, though both are really non-magnetic (Warzanowski et al., doi:10.1103/PhysRevB.108.125120, 2023; and Hammerath et al., arXiv:1707.06027, 2017)."]}, "run_times": {"this_property": ["r²SCAN single point with electric field gradients (14 atoms, 1,152 k-points, spin-polarised): 45 s on 16 vCPUs (Intel Xeon).", "r²SCAN single point with electric field gradients on a coarser k-mesh as a check (14 atoms, 528 k-points, spin-polarised): 3.2 min on 4 vCPUs (Intel Xeon).", "r²SCAN single point (14 atoms, 588 k-points, spin-polarised): 47 s on 16 vCPUs (AMD EPYC).", "Together these used 37 vCPU-minutes."]}}